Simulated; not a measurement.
{"formula": "La2Ru2Zn3", "space_group": "C2/m", "property": "Bader charges", "method": {"name": "r²SCAN, with Bader's analysis of the density", "program": "our DFT code", "known_error": "In our tests on over 100 crystals, our DFT code's and VASP's mean charges of an element differed by 0.01 e in the median, and by about 0.3 e at most, in perchlorates, where our DFT code's match a calculation with all the electrons."}, "notes": ["Sites are numbered by element in the order of the structure's list, and are given only where an element's atoms differ by 0.05 e or more.", "A Bader charge is not an oxidation state: in a salt it's usually smaller, and in an alloy it also counts how the atoms share the space.", "Our own script averages the atoms' charges, and gives any maximum of the density on a bond between two like atoms of a non-metal or metalloid to those atoms.", "Electrons between the atoms, as in an electride, count as an atom's unless the density has a maximum there."], "values": {"mean_charges_e": {"La": 1.28, "Ru": -1.0, "Zn": -0.19}, "charges_of_unlike_sites_e": {"Zn1": -0.1, "Zn2": -0.24}, "mean_basin_volumes_Å3": {"La": 22.7, "Ru": 22.0, "Zn": 17.1}}, "structure": {"cell": {"a": 9.889, "b": 4.046, "c": 7.662, "beta": 113.38}, "sites": [["La", "4i", 0.3649, 0, 0.2387], ["Ru", "4i", 0.3806, 0, 0.8], ["Zn", "2a", 0, 0, 0], ["Zn", "4i", 0.1558, 0, 0.4478]], "relaxed_in": "r²SCAN", "starting_structure": "a calculated one from the Open Quantum Materials Database"}, "ground_state": {"method": "r²SCAN", "program": "our DFT code", "energy_above_hull_meV_per_atom": 39, "magnetic_order": "none"}, "run_times": {"this_property": ["Our DFT code, r²SCAN single point with Bader charges (7 atoms, 735 k-points): 17 s on 16 vCPUs (AMD EPYC)."]}}